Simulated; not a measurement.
{"title": "A matched pair for the selective deposition of Mo: MoCl₅, with C₆H₆ as the inhibitor, on TiN(100) and on Al₂O₃", "precursor": "MoCl₅ [molybdenum pentachloride]", "inhibitor": "C₆H₆ [benzene]", "series": ["Selective deposition: MoCl₅ [molybdenum pentachloride], after each inhibitor, on two surfaces. The first is bare TiN(100), and the second is amorphous Al₂O₃ with 7.2 OH per nm²"], "method": "Plane-wave PAW DFT, on periodic slabs. Learned potentials quenched any glass and proposed the poses and paths, and r²SCAN+rVV10 refined the lowest, so it gives the structures, bond lengths and charges. The other functionals' energies are single points on those structures, with hybrids only where the slab has a gap. A lower pose or path may exist, and only a few sorts of first reaction were searched.", "known_errors": "Such calculations failed our test of whether they predict a measured selectivity. A kinetic rule, which we fixed beforehand, turned their energies into a call of growth on one surface, on the other, or with no selectivity. It was right for 22 of 50 published cases (44%), where always saying “no selectivity” is right for 25. Of the 25 selective cases it got 6 and had 3 backwards, and it called 9 of the other 25 selective. Where all the functionals agreed it was right for 19 of 38. On 24 further cases it got 11, as does that same guess. This tests the slabs, the energies and that rule together, and says nothing of any one energy's accuracy. The simpler comparisons of rates that are given here weren't tested themselves, and neither they nor the methods' agreement should be read as a forecast of whether or where a film grows. Each surface is one small, ideal patch, which is taken to stay as it is. A rate is that of the most reactive site that was found, however scarce, so a face with few such sites can seem as reactive as one with many. Steps, grain boundaries, dirt, later reactions, the precursor's decomposition in the gas and the growth of nuclei are left out, so a ratio of first steps' rates isn't a film's selectivity. This method's transition states missed our check against measurements: r²SCAN+rVV10 put 18 of 19, mostly of small molecules on silicon and metals, lower against the gas than experiments do, and was off by 0.38 eV on average (76% of their mean size, or 3.7 decades in a rate at 250 °C), and rev-vdW-DF2 by 0.30 eV (59%). A second check judged r²SCAN+rVV10's mean errors by pass marks that we fixed beforehand. Its measurements are mostly of small molecules, and its desorptions mostly of weakly bound ones, near 200 K. The 55 free-energy barriers to desorption from metals were 22% off, mostly too high, which passes, but is no better than guessing one value for all (rev-vdW-DF2 was 30% off, mostly too low, and misses). Without Au and Ag r²SCAN+rVV10's error is 32%, which would miss. The 31 on bare oxides and graphite were 18% off, which passes (rev-vdW-DF2 was 29% off, and misses). The 20 prefactors of desorption were 1.5 decades off, mostly too high, which only just passes, but is no better than guessing one value for all. The 16 free-energy barriers to a first reaction on metals were 26% off, mostly too low, which misses (rev-vdW-DF2 was 26% off, mostly too low, and misses). The 14 free-energy barriers to a layer's decomposition on metals were 51% off, mostly too high, which misses, and is no better than guessing one value for all (rev-vdW-DF2 was 50% off, and misses). The worst was four times too high, in a perfect layer that left its fragments no free site, and 3 more layers gave no value. The 10 chances that a precursor reacts at a collision were 4.2 decades off, too high in 8, which misses, and is no better than guessing one value for all (rev-vdW-DF2 was 4.0 decades off, too high in 8, and misses). About half of those references are our estimates from the dose that saturates a face, whereas the calculation is for its best site. The 12 chances that H₂ or CH₄ reacts at a collision with a metal were 1.6 decades off, too high in 12, which passes (rev-vdW-DF2 was 1.0 decades off, too high in 10, and passes). The 43 full layers' densities were 27% off, which misses. On metals the outcome was right for 42 of 43 molecules that react on heating, and 18 of 27 that leave whole, which misses. Another 5 of its slowest cases hadn't ended. No rate was checked for a precursor of Mo, Ru or Hf, on a native oxide, or for any precursor on a layer. The Al₂O₃ slab isn't in its lowest form. The values here count from the slab as it was prepared, unless they say otherwise.", "definitions": "Energies are electronic ones, in eV, with no zero-point term. A binding energy, a top and a reaction energy count from the surface and the molecule apart, and are negative where they lie lower. A reaction's top is its highest saddle, or what stands in for one, and its products may lie higher still. Its barrier is that top above the whole molecule's bound state, as it's given. No barrier was searched between that state and the gas or a path's start, so the desorption barrier is taken as the binding's size. A reaction's values are those of the site where its path was followed, and its product may lie lower at another. A table of the fastest reaction's rates takes each method's own fastest at each temperature. A star marks what is bound to the surface, and ·H a molecule or ligand that has taken up a hydrogen.", "rates": {"about": "Rates are by transition-state theory, from each named method's energies on r²SCAN+rVV10's structures, with a value for each temperature. The spread is the range of the methods' logarithms. rev-vdW-DF2 and optB88-vdW are close kin, so their agreement shows little. Gases are ideal, with their translation, rigid rotation, symmetry number and spin. Calculated vibrations are r²SCAN+rVV10's harmonic ones, of the whole molecule and of the surface's light atoms that it engages. A small imaginary one counts as real, and any under 50 cm⁻¹ is raised to that. Estimated vibrations come from a rule of ours, which turns a gas's rigid motions into soft vibrations and is fitted to calculated ones, so their prefactors are only typical ones. On 919 calculated states, most of them outside that fit, it misses the free energy's thermal part by 12% on average (about 13-fold in a rate at 280 °C), and by far more with bulky ligands, so it's shifted to match a like calculated state where there is one. Every site is taken to cover 0.2 nm², to match the calculated one, to ignore its neighbours and to trap each molecule that strikes it while it's empty. Desorption follows from that by detailed balance. “At once” marks a constant over kT/h, about 10¹³ s⁻¹, where this theory fails and no spread is given. A reaction's rate is how fast an unreacted site is converted for good, if that were its only reaction. A product can fall back until its by-product leaves, or until a further step uses it up, which is assumed to take a second. Only the time that a site spends unreacted is counted, so a rate can exceed that step's. An H atom that splits off an arriving molecule on a metal is assumed not to return. The rate includes the wait for a molecule, so it can't exceed the collisions, and methods that all reach that limit may still differ on the barrier. Tunnelling, other conformers and a weakly bound molecule's free gliding are left out, so the spread isn't the whole error. These are single steps on an ideal face, and not rates of growth.", "celsius": [250, 400, 550], "pressures_Pa": {"precursor": 10, "inhibitor": 100}}, "surfaces": {"TiN(100)": {"is": "bare TiN(100)", "work_function_eV": {"r²SCAN+rVV10": 2.79}}, "Al₂O₃": {"is": "amorphous Al₂O₃ with 7.2 OH per nm²", "note": "This is one patch of 1.1 nm² of one glass, whose sites differ from each other and from other patches'.", "its_form_here": "These are the values of another form of the surface, 0.15 eV below the prepared one in r²SCAN+rVV10, to which it relaxed once a molecule was taken off.", "slab's_band_edges_from_the_vacuum_eV": {"r²SCAN+rVV10": {"highest_filled": -6.02, "lowest_empty": -1.62}, "HSE06-D3(BJ)": {"highest_filled": -6.81, "lowest_empty": -1.44}}}}, "precursor_on_the_clean_surfaces": {"TiN(100)": {"cell": "1.16 nm², 104 atoms before the gas, 3×3 k-points and 510 eV", "whole_molecule": {"held_by": "4 bonds between its Cl and the face's Ti and 1 bond between its Mo and the face's N", "shortest_distances_Å": {"its Cl to the face's Ti": 2.42, "its Mo to the face's N": 2.23}, "its_most_stretched_bond": "Mo–Cl, by 10%", "bader_charge_of_the_bound_molecule_e": -1.43, "binding_energy_eV": {"r²SCAN+rVV10": -6.57, "rev-vdW-DF2": -5.69, "optB88-vdW": -5.89, "spread": "0.88 eV (13%)"}, "vibrations": "calculated", "desorption": {"log10_prefactor_per_second_at_400_C": 18.9, "log10_rate_constant_per_second": {"r²SCAN+rVV10": [-43.1, -29.3, -20.5], "rev-vdW-DF2": [-34.6, -22.7, -15.1], "optB88-vdW": [-36.6, -24.2, -16.4], "spread": [8.5, 6.6, 5.4]}}}, "fastest_reaction_by_r²SCAN+rVV10_at_400_C": {"equation": "MoCl₅ → MoCl₄* + Cl*", "doubts": ["Some of these results are doubtful; see the notes after them."], "sort": "scission of its Mo–Cl bond", "lengths_at_its_top_Å": {"Mo–Cl, parting": 3.46}, "bader_charge_of_the_gas's_atoms_at_its_end_e": -1.78, "top_eV": {"r²SCAN+rVV10": -5.63, "rev-vdW-DF2": -4.83, "optB88-vdW": -5.07, "spread": "0.80 eV (14%)"}, "reaction_energy_eV": {"r²SCAN+rVV10": -6.79, "rev-vdW-DF2": -5.97, "optB88-vdW": -6.19, "spread": "0.82 eV (12%)"}, "vibrations": "calculated", "log10_prefactor_per_second_at_400_C": 12.8, "notes_on_the_results": {"doubts": ["By r²SCAN+rVV10 at 400 °C its product mostly falls back, so its rate rests on the assumed further step, and would be higher if that is quicker."]}}}}, "inhibitor_on_the_clean_surfaces": {"TiN(100)": {"cell": "1.16 nm², 104 atoms before the gas, 3×3 k-points and 510 eV", "whole_molecule": {"held_by": "no bond or hydrogen bond, going by distances", "shortest_distances_Å": {"its C to the face's Ti": 3.13}, "bader_charge_of_the_bound_molecule_e": -0.06, "binding_energy_eV": {"r²SCAN+rVV10": -0.78, "rev-vdW-DF2": -0.64, "optB88-vdW": -0.77, "spread": "0.14 eV (18%)"}, "vibrations": "calculated", "desorption": {"log10_prefactor_per_second_at_400_C": 15.0, "log10_rate_constant_per_second": {"r²SCAN+rVV10": [8.7, 10.1, 11.0], "rev-vdW-DF2": [10.1, 11.2, 11.9], "optB88-vdW": [8.8, 10.2, 11.0], "spread": [1.4, 1.1, 0.9]}}}, "fastest_reaction_by_r²SCAN+rVV10_at_400_C": {"equation": "C₆H₆ → C₆H₅* + H*, by C–H scission, on the face's metal atoms", "doubts": ["Some of these results are doubtful; see the notes after them."], "sort": "scission of one of its C–H bonds on the face's metal atoms", "lengths_at_its_top_Å": {"C–H, parting": 1.7}, "bader_charge_of_the_gas's_atoms_at_its_end_e": -1.08, "barrier_eV": {"r²SCAN+rVV10": 1.88, "rev-vdW-DF2": 1.91, "optB88-vdW": 1.93, "spread": "0.05 eV (3%)"}, "top_eV": {"r²SCAN+rVV10": 1.09, "rev-vdW-DF2": 1.27, "optB88-vdW": 1.15, "spread": "0.18 eV (17%)"}, "reaction_energy_eV": {"r²SCAN+rVV10": 0.32, "rev-vdW-DF2": 0.65, "optB88-vdW": 0.44, "spread": "0.33 eV (103%)"}, "vibrations": "calculated", "log10_prefactor_per_second_at_400_C": 13.2, "notes_on_the_results": {"doubts": ["By r²SCAN+rVV10 at 400 °C its H could return within a second, so its rate holds only if that H is carried off."]}}, "log10_rate_of_the_fastest_reaction_per_site_per_second": {"r²SCAN+rVV10": [-6.7, -4.5, -3.0], "rev-vdW-DF2": [-8.4, -5.8, -4.1], "optB88-vdW": [-7.2, -4.9, -3.4], "spread": [1.7, 1.3, 1.1]}, "other_reactions": [{"equation": "C₆H₆ → C₆H₅* + H*, by C–H scission, with the H going to the face's N", "r²SCAN+rVV10": {"top_eV": 0.79, "reaction_energy_eV": 0.59}, "notes_on_the_results": {"doubts": ["At 400 °C its product mostly falls back."]}}]}, "Al₂O₃": {"cell": "1.11 nm², 111 atoms before the gas, 1×1 k-points and 540 eV", "doubts": ["Some of these results are doubtful; see the notes after them."], "whole_molecule": {"held_by": "no bond or hydrogen bond, going by distances", "shortest_distances_Å": {"its C to the face's H": 2.28}, "bader_charge_of_the_bound_molecule_e": 0.03, "binding_energy_eV": {"r²SCAN+rVV10": -0.68, "rev-vdW-DF2": -0.58, "optB88-vdW": -0.76, "HSE06-D3(BJ)": -0.81, "ωB97M-V": -0.72, "spread": "0.23 eV (34%)"}, "vibrations": "calculated", "desorption": {"log10_prefactor_per_second_at_400_C": 14.9, "log10_rate_constant_per_second": {"r²SCAN+rVV10": [9.8, 10.9, 11.6], "rev-vdW-DF2": [10.8, 11.7, 12.3], "optB88-vdW": [9.1, 10.4, 11.2], "HSE06-D3(BJ)": [8.5, 10.0, 10.9], "ωB97M-V": [9.4, 10.6, 11.4], "spread": [2.3, 1.7, 1.4]}}}, "reactions": "None was found, of the sorts that are searched.", "notes_on_the_results": {"doubts": ["One of the face's protons moved to, or well towards, another atom under the bound molecule. The binding includes that, and no barrier to it was searched for."]}}}, "inhibitor_layers": {"TiN(100)": {"no_layer": "No layer was built, since by r²SCAN+rVV10 the whole molecule leaves within a second even at 100 °C, and no reaction that was found would leave a lasting product within an hour at 1 kPa and up to 400 °C."}, "Al₂O₃": {"no_layer": "No layer was built, since by r²SCAN+rVV10 the whole molecule leaves within a second even at 100 °C, and no reaction that was found would leave a lasting product within an hour at 1 kPa and up to 400 °C."}}, "comparison": {"about": "These are calculated steps on ideal slabs, and no forecast of whether or where a film grows, even where the methods agree. A rule that we built on such steps called 22 of 50 published cases of selective deposition rightly (44%), where always saying “no selectivity” gets 25. What follows comes from the same states as the rates above. The precursor's uptake is how often an empty site gains it for at least a second. Where the bound molecule stays that long, every collision is assumed to count, less any that a calculated saddle before that state turns back. Otherwise it's the collisions times the chance of its likeliest reaction that leaves its central atom there. It has a range where a product can fall back or carry that atom off, or where the whole molecule, if it ignored its neighbours, would fill most sites but leaves within a second, as the further step that uses that state up takes a second or no time. Where r²SCAN+rVV10 has a by-product leave within that second, its calculated exit is the further step, and gives no range. By our own criterion the inhibitor stays where a lone molecule takes the layer's form within 100 s at 100 Pa, and then can't return to the gas within a second. A form that loses an H to a metal, or an acidic one to a bare metallic nitride's N or a metal's adsorbed O (whose hop to the metal is assumed), stays instead unless it's over 0.2 eV uphill in free energy, with that H adsorbed or gone as H₂ at 0.1 Pa, and always where we lack the H's energy. The layer is then taken to be complete, unless heat removes one of its molecules, or takes one over the top of a scission on a metal (other than a β hydrogen's), within a second, which may only thin it, and the precursor then has no rate. Nor has it where a form that wouldn't last crosses such a top, or loses one of two fragments other than H, sooner than it returns to the gas. Otherwise, where no form stays the surface is taken to be clean, though a few molecules may still break there, and where only another form does, whose layer wasn't calculated, the precursor has no rate. A layer is full by our own cut-off on what a further molecule gains, and a missing molecule's site is as it was before the inhibitor came. Further bonds, cross-links and reactions of a molecule's leftover ligands are left out, and only a few sorts of loss were searched. A form that has given off a by-product is assumed not to return, though on a hydroxylated oxide it might, by taking a neighbouring OH's proton.", "the_inhibitor's_fate": {"TiN(100)": {"r²SCAN+rVV10": ["doesn't stay", "doesn't stay", "doesn't stay"], "rev-vdW-DF2": ["doesn't stay", "doesn't stay", "doesn't stay"], "optB88-vdW": ["doesn't stay", "doesn't stay", "doesn't stay"]}, "Al₂O₃": {"r²SCAN+rVV10": ["doesn't stay", "doesn't stay", "doesn't stay"], "rev-vdW-DF2": ["doesn't stay", "doesn't stay", "doesn't stay"], "optB88-vdW": ["doesn't stay", "doesn't stay", "doesn't stay"], "HSE06-D3(BJ)": ["doesn't stay", "doesn't stay", "doesn't stay"], "ωB97M-V": ["doesn't stay", "doesn't stay", "doesn't stay"]}}, "log10_of_the_precursor's_uptake_on_TiN(100)_over_that_on_Al₂O₃": {"without the inhibitor": {"r²SCAN+rVV10": [0.0, 0.0, 0.0], "rev-vdW-DF2": [0.0, 0.0, 0.0], "optB88-vdW": [0.0, 0.0, 0.0], "spread": [0.0, 0.0, 0.0]}}, "at_400_C": {"the inhibitor": "By r²SCAN+rVV10, on TiN(100) the inhibitor doesn't stay, and on Al₂O₃ it doesn't stay.", "without the inhibitor": "By r²SCAN+rVV10, on TiN(100) the precursor binds by 6.6 eV and stays, and is assumed to be taken up at every collision, which is an upper limit, as any barrier on its way in is left out. On Al₂O₃ the precursor is taken up by reacting (O–H* + MoCl₅ → O–MoCl₄* + HCl), at about 10^4 s⁻¹. On Al₂O₃ part of that reaction's way has no calculated top, so the rate may be too high. Its calculated uptake is within tenfold on the two by all 3 methods. It's over 1 s⁻¹ on both by all 3 methods."}}, "run_times": {"about": "Measured hours of all the calculations that this pair draws on, most of which other records share. A card is a GPU.", "programs": ["dft", "dft", "PET-MAD-S 1.6.0", "simple-dftd3 1.7"], "r²SCAN+rVV10": {"core_hours": 436.14}, "rev-vdW-DF2": {"core_hours": 31.8}, "optB88-vdW": {"core_hours": 31.34}, "HSE06-D3(BJ)": {"core_hours": 2.08, "card_hours": 0.08}, "ωB97M-V": {"core_hours": 1.98, "card_hours": 0.02}, "searches, and other runs": {"core_hours": 128.47, "card_hours": 0.09}}}